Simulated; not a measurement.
{"formula": "La2Ni2Zn3Al", "space_group": "Cm", "property": "surface energy and work function", "of": {"face": "(0 0 1)", "terminations": ["half a plane of Zn, with Zn at 0.81 Å and La at 2.17 Å beneath it as cut", "half a plane of Zn, with LaNi at 1.44 Å beneath it as cut"]}, "method": {"name": "r²SCAN on a slab", "program": "dft", "known_error": "In our r²SCAN tests, work functions were 0.2 eV too low on average and up to 0.7 (37 faces of 16 crystals), and five elements' mean surface energies within 21% of measurement; compounds' are untested."}, "notes": ["The slab has no spin, so any moment that Ni would take up at the face is left out.", "The surface stress is rough: in our test on one face of a metal, it went from 0.8 to 1.9 N/m with the mesh and the thickness.", "The cut leaves half of one plane on each side, and a face that ends in a whole plane can have very different values.", "The cut breaks 22.1 La–Zn (3.09 to 3.31 Å), 12.3 Ni–Zn (2.53 to 2.59 Å), 7.4 Zn–Zn (2.77 to 2.83 Å) and 4.9 La–La (3.73 Å) bonds per nm², for the two new faces together.", "The slab's two sides differ, so its energy and stress are their means, and any pair of numbers is in the order of the terminations.", "The slab is bare and stoichiometric. A learned potential (PET-OMat) chose its cut and starting positions, from which r²SCAN relaxed it, with its middle held. A reconstruction may have been missed, and no other thickness was tried."], "structure": {"cell": {"a": 9.773, "b": 4.165, "c": 7.312, "beta": 90.02}, "sites": [["La", "2a", 0, 0, 0], ["La", "2a", 0.1052, 0, 0.4909], ["Ni", "2a", 0.2637, 0, 0.9838], ["Ni", "2a", 0.8349, 0, 0.4951], ["Zn", "2a", 0.3855, 0, 0.2965], ["Zn", "2a", 0.3905, 0, 0.6837], ["Zn", "2a", 0.7175, 0, 0.1863], ["Al", "2a", 0.7196, 0, 0.7985]], "relaxed_in": "r²SCAN", "starting_structure": "a calculated one from the Open Quantum Materials Database", "slab": {"atoms": 32, "thickness_A": 14.6, "surface_cell": {"a": 4.17, "b": 9.77, "gamma": 90.0}}}, "values": {"mean_surface_energy_J_per_m2": 1.28, "work_function_eV": [3.93, 3.46], "mean_tensile_surface_stress_averaged_over_directions_N_per_m": 0.7, "outer_atoms_move_out_from_slab_middle_A": [{"Zn": -0.33}, {"Zn": -0.28}]}, "ground_state": {"method": "r²SCAN", "program": "dft", "energy_above_hull_meV_per_atom": 17, "magnetic_order": "none"}, "notes_on_the_results": {"notes": ["Another cut of this face gives 1.28 J/m², as the mean of its two sides.", "Another cut of this face gives 1.29 J/m², as the mean of its two sides."]}, "run_times": {"this_property": ["The learned potential PET-OMat, first guess at the structure, which DFT may not use (8 atoms): 12 s on 4 vCPUs (AMD EPYC).", "The learned potential PET-OMat, screening and relaxations of candidate slabs, 3 runs (at most 112 atoms): from 27 s (1 face) to 2.8 min (13 faces) on 16 vCPUs, summing to 4.0 min.", "r²SCAN relaxation in a fixed cell, 6 runs (cell with vacuum): from 38 s (16 atoms, 81 k-points, 5 steps) to 3.1 min (32 atoms, 36 k-points, 6 steps) on 16 vCPUs (Intel Xeon), summing to 10 min.", "r²SCAN single point, 11 runs: from 39 s (16 atoms, 169 k-points, cell with vacuum) to 3.8 min (16 atoms, 728 k-points) on 16 vCPUs, summing to 19 min.", "Together these used 8.9 vCPU-hours.", "These runs were for 6 cuts of its faces together."]}}